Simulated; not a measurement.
{"formula": "Ti2AlC", "space_group": "P6_3/mmc", "property": "sound speeds, the Debye temperature, and rough estimates of the thermal conductivity", "method": {"name": "Christoffel's equation for sound, starting from the crystal as relaxed in BLYP", "program": "dft", "run_in": "BLYP", "by_quantity": ["Debye temperature, longitudinal speed of sound, transverse speed of sound: BLYP, from the elastic constants"], "in_general": "The elastic constants, from strained cells in the ground state's own method, give the speeds and the Debye temperature. Cahill's model gives the conductivity of a glass, and Slack's formula a rough one for the crystal, with no scattering calculated and the anharmonicity guessed from Poisson's ratio. In our test on 51 measured crystals, with r²SCAN's elastic constants, Slack's was typically off by a factor of 2.6, either way. The ground state's own program gives the stresses. Our own scripts fit the elastic constants to them, and apply the published formulas."}, "structure": {"cell": {"a": 3.109, "c": 13.815}, "sites": [["Ti", "4f", "1/3", "2/3", 0.5832], ["Al", "2c", "1/3", "2/3", 0.25], ["C", "2a", 0, 0, 0]], "relaxed_in": "BLYP", "starting_structure": "a calculated one from the Materials Project"}, "values": {"longitudinal_sound_speed_of_a_polycrystal_in_km/s": 8.17, "shear_sound_speed_of_a_polycrystal_in_km/s": 5.11, "Debye_mean_of_the_sound_speeds_in_km/s": 5.63, "highest_sound_speed_in_any_direction_in_km/s": 8.41, "lowest_sound_speed_in_any_direction_in_km/s": 4.93, "acoustic_impedance_of_a_polycrystal_in_MRayl": 31.6, "Debye_temperature_from_the_elastic_constants_in_K": 688, "least_lattice_thermal_conductivity_at_300_K_by_Cahill's_model_in_W/(m_K)": 1.32, "lattice_thermal_conductivity_at_300_K_by_Slack's_formula_in_W/(m_K)": null}, "notes_on_the_results": {"notes": ["Sound, from the elastic constants by the DFT code's BLYP: in a polycrystal 8.17 km/s lengthwise and 5.11 in shear, from a bulk modulus of 124 GPa, a shear modulus of 101 GPa and a density of 3.87 g/cm³. Its acoustic impedance is 31.6 MRayl.", "The three waves' speeds in km/s are 8.41, 5.31 and 4.93 along a; 7.92, 4.93 and 4.93 along c. Over all directions they range from 4.93 to 8.41.", "Debye temperature: 688 K, from a mean speed of 5.63 km/s, which is over the single crystal's directions and weights the slowest waves most.", "Cahill's model gives 1.32 W/(m K) at 300 K for the conductivity that its lattice would have as a glass, which is roughly the least that it could have.", "In BLYP it is a metal, whose electrons carry and scatter heat, so Slack's estimate is left out."]}, "run_times": {"this_calculation": ["BLYP relaxation in a fixed cell for the elastic constants, 4 runs (8 atoms, 2,420 k-points): from 6 s (3 steps) to 51 s (5 steps) on 16 vCPUs, summing to 94 s."]}}